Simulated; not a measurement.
{"material": "Al(001) on WO₃(010) (monoclinic tungsten trioxide structure)", "family": "metal films on ceramics with which they would react", "design": {"metal": "Al(001)", "substrate": "WO3(010)"}, "interface": "Al(001) on WO₃(010) (monoclinic tungsten trioxide structure)", "metal_structure": "fcc", "model": "A clean film on a clean face, at 0 K. It is strained to a common cell with at least six of its atoms to a layer, and never to a smaller one or a multiple of that, even where the two lattices match, so it usually meets the face at many different sites. The work of adhesion is the work to part them, or twice the metal's surface energy if that is less. The contact angle follows from it by the Young–Dupré equation.", "method": "r²SCAN+rVV10 with PAW at 450 eV, in the DFT code. The learned potential PET-MAD searched for the face's reconstruction and the film's placing, and DFT relaxed the lowest that it found, with the ceramic's lower half held and the film's outer layers rigid. There is no dipole correction. Each material's crystal and surface energy, and an insulator's band edges, were calculated once beforehand, and aren't among this design's timed runs.", "check_against_measurements": {"summary": "This method failed its check. On 45 pairs that would react, changes in the work of adhesion were 1.3 J/m² from those of liquid drops, mostly read at second hand, where 0.45 was allowed and predicting none gives 0.94. Under half of the large changes had the right sign. The drops' works were divided by 0.78, for temperature. A real drop lies on the products of its reaction, while this film lies on the unreacted crystal. The angle was not scored, and the height and any barrier are unchecked.", "properties": {}}, "warnings": ["A barrier below about 1 eV may be no barrier at all, since r²SCAN's Fermi level stops near its own conduction edge, which lies up to 0.8 eV below HSE06's.", "There is no Hubbard U, and no spin unless the metal is a magnet, so electrons that pass to the oxide's cations are poorly described."], "caution": "Some of these results are doubtful; see the notes after them.", "work_of_adhesion_J_per_m2": 1.56, "work_to_part_J_per_m2": 1.56, "work_to_part_before_sides_relax_J_per_m2": 4.1, "work_to_part_by_PET_MAD_J_per_m2": 1.36, "given_back_as_sides_relax_J_per_m2": {"film": 0.24, "ceramic": 2.3}, "contact_angle_degrees": 72, "metal_surface_energy_J_per_m2": 1.2, "ceramic_surface_energy_mean_of_both_faces_J_per_m2": 0.78, "first_layer_above_highest_ceramic_atom_angstrom": 1.04, "first_layer_to_nearest_ceramic_atom": {"Al–O": {"least_angstrom": 1.79, "mean_angstrom": 2.49, "film_atoms": 13, "film_atoms_near_the_least": 7, "near_means_within_angstrom": 0.35}, "Al–W": {"least_angstrom": 2.96, "mean_angstrom": 3.59, "film_atoms": 13, "film_atoms_near_the_least": 2, "near_means_within_angstrom": 0.35}}, "in_the_top_angstrom_of_a_cell_of_the_bare_face": "2 O", "area_angstrom2": 110.9, "film_principal_strains": [0.0627, 0.0083], "angle_as_laid_between_film_shortest_in_plane_bond_and_face_shortest_repeat_degrees": 11.9, "k_mesh": [3, 3, 1], "electron_barrier_with_HSE06_edges_eV": -0.12, "ceramic_HSE06_gap_on_its_mesh_eV": 3.1, "barrier_range_over_the_middle_atoms_eV": 0.94, "barrier_definition": "The bulk's HSE06 conduction edge, lined up on the electrostatic potential at the slab's middle atoms, less the slab's r²SCAN+rVV10 Fermi level. The range is the span of those atoms' line-ups. That span is between single sites of a thin, relaxed slab, and isn't the mean's error. In 173 test designs the innermost atoms alone moved the mean by at most about 0.25 eV.", "bulk_HSE06_and_r2SCAN_edges_seconds_on_16_CPUs": 1172, "crystals": ["WO₃ is indexed in P21/c, with a = 7.277 Å, b = 7.432 Å, c = 10.402 Å, β = 132.9°, as DFT relaxed it. It started from the Crystallography Open Database's entry 2106382, which PET-MAD relaxed first."], "structure_relaxed_by_PET_MAD": {"cell_angstrom": [[-10.402, 0.0, 0.0], [-0.491, -10.657, 0.0], [0.0, 0.0, 34.084]], "elements": ["O", "O", "O", "O", "O", "O", "O", "O", "O", "O", "W", "W", "O", "O", "W", "W", "W", "W", "O", "O", "W", "W", "O", "O", "O", "O", "O", "O", "O", "O", "O", "O", "O", "O", "O", "O", "O", "O", "O", "O", "O", "O", "W", "W", "O", "O", "W", "W", "W", "W", "O", "O", "W", "W", "O", "O", "O", "O", "O", "O", "O", "O", "O", "O", "O", "O", "O", "O", "O", "O", "O", "O", "O", "O", "W", "W", "O", "O", "W", "W", "W", "W", "O", "O", "W", "W", "O", "O", "O", "O", "O", "O", "O", "O", "O", "O", "O", "O", "O", "O", "O", "O", "O", "O", "O", "O", "W", "W", "O", "O", "W", "W", "W", "W", "O", "O", "W", "W", "O", "O", "O", "O", "O", "O", "O", "O", "O", "O", "Al", "Al", "Al", "Al", "Al", "Al", "Al", "Al", "Al", "Al", "Al", "Al", "Al", "Al", "Al", "Al", "Al", "Al", "Al", "Al", "Al", "Al", "Al", "Al", "Al", "Al", "Al", "Al", "Al", "Al", "Al", "Al", "Al", "Al", "Al", "Al", "Al", "Al", "Al", "Al", "Al", "Al", "Al", "Al", "Al", "Al", "Al", "Al", "Al", "Al", "Al", "Al"], "positions_angstrom": [[-8.377, -10.39, 5.506], [-2.93, -5.062, 5.506], [-5.122, -7.87, 5.5], [-10.078, -2.541, 5.5], [-6.612, -3.973, 7.449], [-1.656, -9.302, 7.449], [-1.372, -1.205, 7.168], [-6.818, -6.534, 7.168], [-6.393, -1.299, 7.172], [-1.437, -6.628, 7.172], [-2.588, -0.074, 7.977], [-8.034, -5.403, 7.977], [-6.759, -9.204, 7.33], [-1.313, -3.875, 7.33], [-5.461, -2.696, 7.947], [-0.505, -8.024, 7.947], [-5.316, -7.783, 7.171], [-10.271, -2.454, 7.171], [-3.939, -1.248, 7.955], [-9.386, -6.576, 7.955], [-8.098, -10.426, 7.167], [-2.652, -5.098, 7.167], [-4.166, -9.262, 7.634], [-9.122, -3.933, 7.634], [-9.434, -9.123, 7.674], [-3.988, -3.794, 7.674], [-4.087, -6.492, 7.599], [-9.043, -1.163, 7.599], [-5.77, -2.612, 9.642], [-0.814, -7.94, 9.642], [-2.152, -0.018, 9.65], [-7.598, -5.347, 9.65], [-7.841, -10.633, 9.49], [-2.395, -5.304, 9.49], [-5.746, -7.77, 9.48], [-0.299, -2.441, 9.48], [-4.104, -1.154, 11.272], [-9.55, -6.483, 11.272], [-4.126, -9.114, 11.218], [-9.081, -3.785, 11.218], [-9.368, -9.124, 11.185], [-3.922, -3.795, 11.185], [-2.76, -0.066, 11.748], [-8.206, -5.394, 11.748], [-9.214, -1.071, 11.279], [-4.259, -6.399, 11.279], [-5.391, -2.744, 11.793], [-0.436, -8.072, 11.793], [-5.416, -7.758, 11.188], [-10.371, -2.43, 11.188], [-1.587, -9.434, 11.836], [-6.543, -4.106, 11.836], [-8.059, -10.465, 11.204], [-2.613, -5.136, 11.204], [-1.448, -1.425, 11.801], [-6.894, -6.754, 11.801], [-6.691, -1.37, 11.801], [-1.736, -6.699, 11.801], [-6.713, -9.351, 11.624], [-1.267, -4.022, 11.624], [-4.888, -2.607, 13.429], [-10.335, -7.936, 13.429], [-3.487, -10.547, 13.436], [-8.442, -5.219, 13.436], [-8.688, -10.547, 13.567], [-3.242, -5.219, 13.567], [-5.134, -7.936, 13.574], [-10.089, -2.607, 13.574], [-6.476, -4.079, 15.289], [-1.536, -9.4, 15.269], [-1.543, -1.425, 15.159], [-6.991, -6.747, 15.14], [-6.687, -1.476, 15.152], [-1.731, -6.804, 15.156], [-2.949, -10.496, 15.529], [-7.895, -5.17, 15.552], [-6.792, -9.462, 15.22], [-1.342, -4.145, 15.215], [-5.178, -2.498, 15.526], [-10.623, -7.823, 15.518], [-5.656, -8.074, 15.202], [-0.21, -2.751, 15.202], [-4.064, -1.096, 15.62], [-9.506, -6.426, 15.629], [-7.967, -0.092, 15.247], [-3.009, -5.414, 15.248], [-4.187, -9.134, 15.796], [-9.125, -3.808, 15.767], [-9.328, -9.135, 15.76], [-3.87, -3.803, 15.776], [-4.375, -6.49, 15.704], [-9.332, -1.166, 15.707], [-5.537, -2.518, 17.394], [-0.562, -7.856, 17.407], [-2.708, -10.679, 17.381], [-7.68, -5.342, 17.42], [-7.385, -0.107, 17.341], [-2.409, -5.484, 17.36], [-6.004, -7.784, 17.352], [-0.47, -2.59, 17.352], [-3.988, -1.165, 19.112], [-9.384, -6.54, 19.161], [-4.222, -9.151, 19.073], [-9.16, -3.86, 19.3], [-9.39, -9.259, 19.298], [-3.929, -3.898, 19.148], [-3.002, -10.604, 19.236], [-7.952, -5.248, 19.29], [-9.182, -1.24, 19.12], [-4.27, -6.522, 19.158], [-5.269, -2.581, 19.233], [-10.666, -7.927, 19.241], [-5.579, -7.931, 19.018], [-0.148, -2.615, 19.046], [-1.613, -9.346, 19.494], [-6.514, -4.005, 19.477], [-7.699, -0.023, 19.034], [-2.762, -5.312, 19.04], [-1.365, -1.396, 19.721], [-6.782, -6.765, 20.031], [-6.634, -1.324, 19.817], [-1.772, -6.73, 19.937], [-6.806, -9.357, 19.415], [-1.359, -4.077, 19.445], [-4.789, -2.414, 21.282], [-10.477, -7.796, 21.305], [-3.513, -10.621, 21.261], [-8.137, -5.268, 21.368], [-17.5, -6.713, 21.877], [-12.156, -7.209, 21.745], [-9.25, -8.41, 22.453], [-15.0, -7.609, 22.706], [-12.999, -9.666, 22.5], [-10.382, -10.971, 22.72], [-8.068, -12.381, 22.775], [-17.177, -9.533, 22.519], [-15.418, -11.38, 21.888], [-11.66, -13.434, 22.698], [-8.881, -4.227, 22.62], [-15.815, -14.068, 22.778], [-13.052, -4.959, 22.805], [-7.03, -3.847, 24.594], [-10.995, -4.717, 24.629], [-8.775, -6.367, 24.502], [-15.213, -5.565, 24.546], [-12.824, -7.093, 24.617], [-10.59, -8.784, 24.69], [-8.225, -10.38, 24.669], [-16.902, -7.916, 24.696], [-14.661, -9.622, 24.626], [-12.31, -11.253, 24.64], [-9.924, -12.836, 24.766], [-16.243, -12.005, 24.574], [-13.847, -13.61, 24.634], [-17.199, -5.888, 26.59], [-10.836, -6.708, 26.59], [-8.511, -8.347, 26.59], [-14.874, -7.527, 26.59], [-12.55, -9.167, 26.59], [-10.225, -10.806, 26.59], [-7.9, -12.446, 26.59], [-16.588, -9.987, 26.59], [-14.263, -11.626, 26.59], [-11.938, -13.266, 26.59], [-9.123, -4.248, 26.59], [-15.977, -14.086, 26.59], [-13.161, -5.068, 26.59], [-7.104, -3.838, 28.584], [-11.142, -4.658, 28.584], [-8.817, -6.298, 28.584], [-15.18, -5.478, 28.584], [-12.855, -7.117, 28.584], [-10.53, -8.757, 28.584], [-8.206, -10.397, 28.584], [-16.894, -7.937, 28.584], [-14.569, -9.577, 28.584], [-12.244, -11.216, 28.584], [-9.919, -12.856, 28.584], [-16.282, -12.036, 28.584], [-13.958, -13.676, 28.584]]}, "structure_relaxed_by_DFT": {"cell_angstrom": [[-10.402, 0.0, 0.0], [-0.491, -10.657, 0.0], [0.0, 0.0, 34.084]], "elements": ["O", "O", "O", "O", "O", "O", "O", "O", "O", "O", "W", "W", "O", "O", "W", "W", "W", "W", "O", "O", "W", "W", "O", "O", "O", "O", "O", "O", "O", "O", "O", "O", "O", "O", "O", "O", "O", "O", "O", "O", "O", "O", "W", "W", "O", "O", "W", "W", "W", "W", "O", "O", "W", "W", "O", "O", "O", "O", "O", "O", "O", "O", "O", "O", "O", "O", "O", "O", "O", "O", "O", "O", "O", "O", "W", "W", "O", "O", "W", "W", "W", "W", "O", "O", "W", "W", "O", "O", "O", "O", "O", "O", "O", "O", "O", "O", "O", "O", "O", "O", "O", "O", "O", "O", "O", "O", "W", "W", "O", "O", "W", "W", "W", "W", "O", "O", "W", "W", "O", "O", "O", "O", "O", "O", "O", "O", "O", "O", "Al", "Al", "Al", "Al", "Al", "Al", "Al", "Al", "Al", "Al", "Al", "Al", "Al", "Al", "Al", "Al", "Al", "Al", "Al", "Al", "Al", "Al", "Al", "Al", "Al", "Al", "Al", "Al", "Al", "Al", "Al", "Al", "Al", "Al", "Al", "Al", "Al", "Al", "Al", "Al", "Al", "Al", "Al", "Al", "Al", "Al", "Al", "Al", "Al", "Al", "Al", "Al"], "positions_angstrom": [[-8.377, -10.39, 5.506], [-2.93, -5.062, 5.506], [-5.122, -7.87, 5.5], [-10.078, -2.541, 5.5], [-6.612, -3.973, 7.449], [-1.656, -9.302, 7.449], [-1.372, -1.205, 7.168], [-6.818, -6.534, 7.168], [-6.393, -1.299, 7.172], [-1.437, -6.628, 7.172], [-2.588, -0.074, 7.977], [-8.034, -5.403, 7.977], [-6.759, -9.204, 7.33], [-1.313, -3.875, 7.33], [-5.461, -2.696, 7.947], [-0.505, -8.024, 7.947], [-5.316, -7.783, 7.171], [-10.271, -2.454, 7.171], [-3.939, -1.248, 7.955], [-9.386, -6.576, 7.955], [-8.098, -10.426, 7.167], [-2.652, -5.098, 7.167], [-4.166, -9.262, 7.634], [-9.122, -3.933, 7.634], [-9.434, -9.123, 7.674], [-3.988, -3.794, 7.674], [-4.087, -6.492, 7.599], [-9.043, -1.163, 7.599], [-5.77, -2.612, 9.642], [-0.814, -7.94, 9.642], [-2.152, -0.018, 9.65], [-7.598, -5.347, 9.65], [-7.841, -10.633, 9.49], [-2.395, -5.304, 9.49], [-5.746, -7.77, 9.48], [-0.299, -2.441, 9.48], [-4.104, -1.154, 11.272], [-9.55, -6.483, 11.272], [-4.126, -9.114, 11.218], [-9.081, -3.785, 11.218], [-9.368, -9.124, 11.185], [-3.922, -3.795, 11.185], [-2.76, -0.066, 11.748], [-8.206, -5.394, 11.748], [-9.214, -1.071, 11.279], [-4.259, -6.399, 11.279], [-5.391, -2.744, 11.793], [-0.436, -8.072, 11.793], [-5.416, -7.758, 11.188], [-10.371, -2.43, 11.188], [-1.587, -9.434, 11.836], [-6.543, -4.106, 11.836], [-8.059, -10.465, 11.204], [-2.613, -5.136, 11.204], [-1.448, -1.425, 11.801], [-6.894, -6.754, 11.801], [-6.691, -1.37, 11.801], [-1.736, -6.699, 11.801], [-6.713, -9.351, 11.624], [-1.267, -4.022, 11.624], [-4.888, -2.607, 13.429], [-10.335, -7.936, 13.429], [-3.487, -10.547, 13.436], [-8.442, -5.219, 13.436], [-8.688, -10.547, 13.567], [-3.242, -5.219, 13.567], [-5.134, -7.936, 13.574], [-10.089, -2.607, 13.574], [-6.474, -4.079, 15.345], [-1.533, -9.4, 15.321], [-1.527, -1.428, 15.156], [-6.972, -6.746, 15.167], [-6.69, -1.468, 15.145], [-1.731, -6.794, 15.161], [-2.979, -10.541, 15.553], [-7.931, -5.213, 15.576], [-6.777, -9.456, 15.215], [-1.326, -4.139, 15.22], [-5.219, -2.531, 15.558], [-10.661, -7.858, 15.534], [-5.618, -8.068, 15.213], [-0.179, -2.74, 15.209], [-4.06, -1.097, 15.666], [-9.502, -6.424, 15.671], [-7.947, -0.067, 15.246], [-2.997, -5.387, 15.25], [-4.167, -9.123, 15.807], [-9.103, -3.794, 15.774], [-9.316, -9.118, 15.765], [-3.856, -3.788, 15.781], [-4.37, -6.478, 15.706], [-9.322, -1.151, 15.713], [-5.561, -2.523, 17.418], [-0.573, -7.867, 17.426], [-2.69, -10.695, 17.408], [-7.678, -5.335, 17.456], [-7.364, -0.069, 17.347], [-2.436, -5.471, 17.373], [-5.971, -7.828, 17.379], [-0.45, -2.591, 17.36], [-3.984, -1.154, 19.105], [-9.404, -6.5, 19.135], [-4.165, -9.133, 19.098], [-9.123, -3.812, 19.403], [-9.329, -9.212, 19.342], [-3.894, -3.872, 19.162], [-2.985, -10.616, 19.242], [-7.959, -5.224, 19.293], [-9.189, -1.202, 19.104], [-4.276, -6.508, 19.204], [-5.254, -2.575, 19.249], [-10.645, -7.94, 19.236], [-5.559, -7.95, 19.048], [-0.14, -2.609, 19.052], [-1.554, -9.359, 19.512], [-6.489, -4.029, 19.508], [-7.694, -0.026, 19.034], [-2.756, -5.305, 19.06], [-1.364, -1.414, 19.75], [-6.817, -6.76, 19.979], [-6.638, -1.35, 19.784], [-1.738, -6.743, 19.895], [-6.756, -9.38, 19.491], [-1.322, -4.098, 19.444], [-4.777, -2.405, 21.278], [-10.441, -7.762, 21.308], [-3.463, -10.623, 21.267], [-8.146, -5.284, 21.379], [-17.511, -6.724, 21.817], [-12.115, -7.187, 21.698], [-9.208, -8.416, 22.419], [-14.983, -7.534, 22.603], [-12.986, -9.593, 22.47], [-10.375, -10.964, 22.675], [-8.048, -12.346, 22.73], [-17.131, -9.534, 22.392], [-15.324, -11.41, 21.94], [-11.782, -13.422, 22.644], [-8.972, -4.241, 22.573], [-15.958, -14.065, 22.74], [-13.217, -5.019, 22.697], [-7.121, -3.874, 24.545], [-11.12, -4.744, 24.533], [-8.868, -6.359, 24.486], [-15.266, -5.54, 24.509], [-12.894, -7.115, 24.532], [-10.649, -8.788, 24.61], [-8.254, -10.327, 24.581], [-16.968, -7.901, 24.579], [-14.695, -9.588, 24.543], [-12.363, -11.272, 24.554], [-9.967, -12.871, 24.657], [-16.275, -11.986, 24.536], [-13.911, -13.626, 24.531], [-17.244, -5.903, 26.494], [-10.881, -6.723, 26.494], [-8.556, -8.363, 26.494], [-14.92, -7.543, 26.494], [-12.595, -9.182, 26.494], [-10.27, -10.822, 26.494], [-7.945, -12.462, 26.494], [-16.633, -10.002, 26.494], [-14.308, -11.642, 26.494], [-11.983, -13.281, 26.494], [-9.168, -4.264, 26.494], [-16.022, -14.101, 26.494], [-13.206, -5.084, 26.494], [-7.149, -3.854, 28.489], [-11.187, -4.674, 28.489], [-8.862, -6.313, 28.489], [-15.225, -5.493, 28.489], [-12.9, -7.133, 28.489], [-10.576, -8.772, 28.489], [-8.251, -10.412, 28.489], [-16.939, -7.953, 28.489], [-14.614, -9.592, 28.489], [-12.289, -11.232, 28.489], [-9.964, -12.871, 28.489], [-16.328, -12.052, 28.489], [-14.003, -13.691, 28.489]]}, "notes_on_the_results": {"known_limit": "The work to part is the strained film's, while the metal's surface energy is the unstrained one. The contact angle, the cap on the work of adhesion and any interface energy therefore mix the two, and may be biased where the strain changes the film's area by over 5%, as it does in this cell. The size of that bias wasn't calculated. The size of a negative barrier is unsure. Such a value says only that this method finds no barrier, with r²SCAN+rVV10's Fermi level above even HSE06's bulk conduction edge. Electrons can then enter the ceramic and bend its bands over 1 to 3 nm, so the value depends on the depth at which it's read, which here is the middle of a thin slab. On TiO₂ and titanates, and less so on NaTaO₃ and WO₃, a negative value may come more from the line-up than from bending, as it depends on which atoms place the edge. Which atoms place the edge correctly wasn't established.", "warnings": ["The first layer's atoms have moved sideways against one another by 0.5 Å in rms, so that layer has turned or rearranged under the rest of the film, and the results are for that structure. In PET-MAD this placing takes 1.36 J/m² to part, against a median of 1.36 for all 16.", "By PET-MAD's energies of known phases, these two would react, by 1.23 eV an atom. This is their contact before any new phase has grown."]}, "run_times": ["search of a film's placings with PET-MAD (180 atoms): 332 s on 16 vCPUs (Intel Xeon).", "r²SCAN+rVV10 relaxation of a slab, 5 runs (52 to 180 atoms): 32 to 3,208 s each on 16 vCPUs (AMD EPYC, Intel Xeon).", "r²SCAN+rVV10 levels of a slab (180 atoms): 127 s on 16 vCPUs (Intel Xeon)."]}